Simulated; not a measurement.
{"formula": "Sr3WO5Cl2", "space_group": "Cmcm", "property": "relaxed structure and formation energy", "method": {"name": "r²SCAN", "program": "dft", "known_error": "On oxides and halides in our tests, it missed measured formation enthalpies by 0.07 eV per atom and volumes by 1% on average. Its competing phases and elements may have used any of our builds. Put on one zero, their energies agreed within 0.13 meV per atom in nine of ten, but about one magnetic run in fifty ended in another state."}, "notes": ["A learned potential took the relaxation's first steps, and DFT finished it. No distortion of lower symmetry was looked for, except any that an order of spins or orbitals brings, so the crystal may be unstable against one.", "The values with spin–orbit coupling rest on a further run, with no atom moved. All the others leave it out.", "The hull is built from a list of measured and predicted phases of these elements, in the same method. Most of those were relaxed by a learned potential and then loosely by DFT, which in a few left the potential's cell as it was.", "In our tests the cohesive energies of 22 transition metals missed by 0.4 eV per atom on average, and a compound carries its elements' errors in proportion.", "A label such as Sr1 counts that element's sites, in the structure's order.", "The formation energy is relative to fcc Sr (ferromagnetic in r²SCAN, unlike the real metal; the moments lower that metal by about 8 meV per Sr atom), bcc W, O₂ molecules and Cl₂ molecules.", "Our list of phases has no other structure of this formula, so none was compared.", "In a wide-gap oxide of Ti, V, Nb, Ta, Mo or W, the gap in r²SCAN is typically 0 to 15% below the measured edge of absorption, by our tests."], "values": {"formation_energy_eV_per_atom": -2.952, "energy_above_hull_meV_per_atom": 0, "cohesive_energy_eV_per_atom": 5.69, "band_gap_eV": 4.02, "gap_is_direct": true, "least_direct_gap_eV": 4.02, "density_g_per_cm3": 4.88, "volume_Å3_per_atom": 18.5, "magnetic_order": "none", "formation_energy_with_spin_orbit_eV_per_atom": -2.947, "band_gap_with_spin_orbit_eV": 4.0, "least_direct_gap_with_spin_orbit_eV": 4.0, "dimensions_of_bonding": 3, "is_polar": false, "nearest_neighbours_Å": {"W–O": 1.74, "Sr–O": 2.46, "Sr–Cl": 3.04}, "neighbours": {"Sr1": "5 O (4 at 2.57 and 1 at 2.63 Å) and 4 Cl (2 at 3.04 and 2 at 3.07 Å)", "Sr2": "4 O (2 at 2.46 and 2 at 2.47 Å), 3 Cl (1 at 3.08 and 2 at 3.50 Å) and 1 W at 3.49 Å [1 more Cl at 3.85 Å]", "W": "5 O (1 at 1.74 and 4 at 1.90 Å) [WO₅ square pyramid]", "O1": "1 W at 1.74 Å and 1 Sr at 2.63 Å", "O2": "1 W at 1.90 Å and 3 Sr (1 at 2.46, 1 at 2.47 and 1 at 2.57 Å)", "Cl1": "6 Sr (2 at 3.04 and 4 at 3.50 Å, the nearest two 180° apart)", "Cl2": "4 Sr (2 at 3.07 and 2 at 3.08 Å)"}, "shortest_distances_of_other_pairs_Å": {"Sr–Sr": 3.82}, "lowest_mixture_of_other_formulas": [{"formula": "Sr2WO5", "space_group": "C2/m", "share_of_atoms": 0.485, "formation_energy_eV_per_atom": -2.97, "structure_is_from": "our own calculations"}, {"formula": "Sr4OCl6", "space_group": "P6_3mc", "share_of_atoms": 0.333, "formation_energy_eV_per_atom": -2.928, "structure_is_from": "the Materials Project"}, {"formula": "SrWO4", "space_group": "I4_1/a", "share_of_atoms": 0.182, "formation_energy_eV_per_atom": -2.89, "structure_is_from": "the Materials Project"}], "energy_above_that_mixture_meV_per_atom": -10}, "structure": {"cell": {"a": 5.631, "b": 12.945, "c": 11.17}, "sites": [["Sr", "4c", 0, 0.0924, 0.25], ["Sr", "8f", 0, 0.3429, 0.0412], ["W", "4c", 0, 0.755, 0.25], ["O", "4c", 0, 0.8892, 0.25], ["O", "16h", 0.2299, 0.2829, 0.6336], ["Cl", "4a", 0, 0, 0], ["Cl", "4c", 0, 0.4979, 0.25]], "relaxed_in": "r²SCAN", "before_relaxation": {"source": "a guess, made by putting other elements into another crystal's structure, and relaxing or resizing it with learned potentials", "space_group": "Cmcm", "cell": {"a": 5.608, "b": 13.023, "c": 11.115}, "sites": [["Sr", "4c", 0, 0.0918, 0.25], ["Sr", "8f", 0, 0.3427, 0.0422], ["W", "4c", 0, 0.7535, 0.25], ["O", "4c", 0, 0.8868, 0.25], ["O", "16h", 0.2308, 0.2841, 0.6331], ["Cl", "4a", 0, 0, 0], ["Cl", "4c", 0, 0.4975, 0.25]]}}, "notes_on_the_results": {"notes": ["Through its 5 O and 4 Cl, Sr1 shares edges with 10 Sr and 2 W, and corners with 4 Sr and 1 W. Through its 4 O and 3 Cl, Sr2 shares edges with 8 Sr and 1 W, and corners with 5 Sr and 2 W. Through its 5 O, W shares edges with 4 Sr, and corners with 5 Sr.", "The relaxed crystal is itself among the listed phases, one built by analogy with a form of Ba₃WO₅Cl₂.", "No moments survive from a start with parallel spins.", "The band gap is direct, at Γ. The conduction bands are as low at a point near k = (0, 0.34, 0), to within 0.01 eV. Here k is in the reciprocal axes of the conventional cell."]}, "run_times": {"relaxation_and_ground_state": ["The learned potential PET-MAD, first guess at the structure, which DFT may not use (22 atoms): 19 s on 4 vCPUs (Intel Xeon).", "r²SCAN single point, 2 runs (22 atoms): 16 s (16 k-points) and 37 s (24 k-points, spin-polarised) on 4 vCPUs (Intel Xeon).", "r²SCAN single point (22 atoms, 120 k-points): 19 s on 16 vCPUs (Intel Xeon).", "r²SCAN relaxation (22 atoms, 24 k-points, 4 steps): 10 s on 16 vCPUs (Intel Xeon).", "r²SCAN single point with band energies (22 atoms, 24 k-points, bands at 49 k-points): 16 s on 16 vCPUs (Intel Xeon).", "r²SCAN single point with band energies (22 atoms, 24 k-points, bands at 12 k-points): 36 s on 4 vCPUs (Intel Xeon).", "r²SCAN+SOC single point with band energies (22 atoms, 16 k-points, bands at 11 k-points): 26 s on 16 vCPUs (Intel Xeon).", "Together these used 26 vCPU-minutes."]}}